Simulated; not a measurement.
{"formula": "AgSbSe2F6", "space_group": "C2/c", "property": "surface energy and band edges", "of": {"face": "(1 0 0)", "terminations": ["AgF2, with F at 0.49 Å beneath it as cut", "Se, with F at 0.38 Å beneath it as cut"]}, "method": {"name": "r²SCAN on a slab, with HSE06 for the band edges that are marked so", "program": "dft", "known_error": "In our tests on ten faces, ionisation energies were on average 0.4 eV off in HSE06 and 0.8 in r²SCAN, and up to 1.1 and 1.7 too low (MgO), and seven faces' affinities 0.3 and 0.4 eV off on average, and up to 0.9 and 1.2; the surface energy is untested."}, "notes": ["The cut breaks 3.5 Ag–F (2.43 to 2.47 Å) bonds per nm², for the two new faces together.", "The slab's two sides differ, so its energy and stress are their means, and any pair of numbers is in the order of the terminations.", "The slab is bare and stoichiometric. A learned potential (PET-OMat) chose its cut and starting positions, from which r²SCAN relaxed it, with its middle held. A reconstruction may have been missed.", "The values leave out spin–orbit coupling.", "The remaining notes are on the crystal's structure and ground state.", "r²SCAN puts Cu's and Ag's filled d levels too high, so such a compound's gap is typically 1 to 2 eV too narrow, and can close."], "caution": "Some of these results are doubtful; see the notes after them.", "structure": {"cell": {"a": 21.846, "b": 10.665, "c": 10.721, "beta": 118.8}, "sites": [["Ag", "4e", 0, 0.026, 0.25], ["Ag", "8f", 0.1686, 0.4756, 0.6555], ["Sb", "4c", 0.25, 0.25, 0], ["Sb", "4d", 0.25, 0.25, 0.5], ["Sb", "4e", 0, 0.4749, 0.25], ["Se", "8f", 0.0461, 0.1727, 0.6067], ["Se", "8f", 0.0673, 0.1616, 0.0873], ["Se", "8f", 0.1045, 0.0285, 0.5332], ["F", "4e", 0, 0.2974, 0.25], ["F", "4e", 0, 0.6524, 0.25], ["F", "8f", 0.0519, 0.4764, 0.4518], ["F", "8f", 0.0846, 0.474, 0.2407], ["F", "8f", 0.1653, 0.2874, 0.5024], ["F", "8f", 0.1694, 0.1514, 0.8953], ["F", "8f", 0.1931, 0.3803, 0.0102], ["F", "8f", 0.2056, 0.1182, 0.3692], ["F", "8f", 0.2251, 0.3644, 0.3469], ["F", "8f", 0.2397, 0.3202, 0.8277]], "relaxed_in": "r²SCAN", "starting_structure": "a measured one from the Crystallography Open Database", "slab": {"atoms": 180, "thickness_A": 28.7, "surface_cell": {"a": 10.72, "b": 10.66, "gamma": 90.0}}}, "values": {"mean_surface_energy_J_per_m2": 0.1, "ionisation_energy_eV": [7.94, 6.01], "electron_affinity_eV": [5.95, 4.02], "ionisation_energy_hse06_eV": [8.48, 6.48], "electron_affinity_hse06_eV": [5.7, 3.7], "mean_tensile_surface_stress_averaged_over_directions_N_per_m": 0.1, "outer_atoms_move_out_from_slab_middle_A": [{"Ag": -1.82, "F": {"least": -0.51, "greatest": 0.12}}, {"Se": -0.07}]}, "ground_state": {"method": "r²SCAN", "program": "dft", "energy_above_hull_meV_per_atom": 0, "magnetic_order": "none"}, "notes_on_the_results": {"notes": ["Relaxing moves Ag atoms by up to 1.9 Å, so the values are of a face that has rearranged, and may no longer end as it was cut.", "The face is weakly bound and r²SCAN lacks long-range dispersion forces, so its surface energy may be too low."]}, "run_times": {"this_property": ["The learned potential PET-OMat, first guess at the structure, which DFT may not use (60 atoms): 15 s on 4 vCPUs (Intel Xeon).", "The learned potential PET-OMat, screening and relaxations of candidate slabs, 4 runs: from 4.0 min (at most 128 atoms, 1 face) to 14 min (at most 128 atoms, 12 faces) on 16 vCPUs (AMD EPYC), summing to 32 min.", "r²SCAN single point, 16 runs: from 21 s (60 atoms, 12 k-points) to 10 min (180 atoms, 4 k-points, cell with vacuum) on 16 vCPUs, summing to 47 min.", "r²SCAN single point, 2 runs (180 atoms, cell with vacuum): 23 min (30 k-points) and 25 min (36 k-points) on 32 vCPUs (Intel Xeon).", "r²SCAN relaxation in a fixed cell, 5 runs (4 k-points, cell with vacuum): from 4.4 min (120 atoms, 8 steps) to 12 min (180 atoms, 11 steps) on 16 vCPUs (Intel Xeon), summing to 39 min.", "r²SCAN single point with band energies, 4 runs: from 14 s (60 atoms, 8 k-points, bands at 1 k-point) to 15 min (180 atoms, 4 k-points, bands at 14 k-points, cell with vacuum) on 16 vCPUs (Intel Xeon), summing to 26 min.", "HSE06 single point with band energies (60 atoms, 6 k-points, bands at 1 k-point): 86 s on 32 vCPUs (Intel Xeon).", "HSE06 single point (120 atoms, 4 k-points, cell with vacuum): 11 min on 16 vCPUs (Intel Xeon).", "Together these used 68 vCPU-hours.", "These runs were for 5 cuts of its faces together."]}}